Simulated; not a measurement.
{"formula": "Au6InSn", "space_group": "I4/mmm", "property": "relaxed structure and formation energy", "method": {"name": "r²SCAN", "program": "dft", "known_error": "On alloys and other crystals with few anions or none in our tests, it missed measured formation enthalpies by 0.05 eV per atom and volumes by 1.5% on average. Its competing phases and elements may have used any of our builds. Put on one zero, their energies agreed within 0.13 meV per atom in nine of ten, but about one magnetic run in fifty ended in another state."}, "notes": ["A learned potential took the relaxation's first steps, and DFT finished it. No distortion of lower symmetry was looked for, except any that an order of spins or orbitals brings, so the crystal may be unstable against one.", "The values with spin–orbit coupling rest on a further run, with no atom moved. All the others leave it out.", "The hull is built from a list of measured and predicted phases of these elements, in the same method. Most of those were relaxed by a learned potential and then loosely by DFT, which in a few left the potential's cell as it was.", "In our tests the cohesive energies of 22 transition metals missed by 0.4 eV per atom on average, and a compound carries its elements' errors in proportion.", "The states at the Fermi level are averaged over about 0.1 eV.", "A label such as Au1 counts that element's sites, in the structure's order.", "The formation energy is relative to fcc Au, tetragonal In and grey Sn.", "Our list of phases has no other structure of this formula, so none was compared.", "r²SCAN puts grey tin, the reference for Sn, about 0.1 eV per atom too far below white tin, the metal (against the real difference in Mehl et al., arXiv:2010.07168). So a metal's formation energy can be about 0.1 eV too high for each Sn atom, as our fit to measured intermetallics also finds, with a wide scatter. That changes its energy above the hull only where elemental Sn is a competing phase."], "values": {"formation_energy_eV_per_atom": -0.07, "energy_above_hull_meV_per_atom": 37, "cohesive_energy_eV_per_atom": 3.34, "band_gap_eV": 0.0, "states_at_fermi_level_per_eV_per_atom": 0.31, "unenhanced_sommerfeld_coefficient_mJ_per_K2_per_mol_of_atoms": 0.74, "density_g_per_cm3": 15.3, "volume_Å3_per_atom": 19.2, "magnetic_order": "none", "formation_energy_with_spin_orbit_eV_per_atom": -0.062, "band_gap_with_spin_orbit_eV": 0.0, "states_at_fermi_level_with_spin_orbit_per_eV_per_atom": 0.33, "dimensions_of_bonding": 3, "is_polar": false, "nearest_neighbours_Å": {"Au–Au": 2.78, "Au–In": 2.8, "Au–Sn": 2.85}, "neighbours": {"Au1": "1 In at 2.80 Å, 1 Sn at 2.85 Å and 8 Au (4 at 2.95 and 4 at 2.97 Å)", "Au2": "6 Au at 2.78 to 2.97 Å, 2 In at 2.98 Å and 2 Sn at 2.98 Å", "In": "10 Au (2 at 2.80 and 8 at 2.98 Å)", "Sn": "10 Au (2 at 2.85 and 8 at 2.98 Å)"}, "shortest_distances_of_other_pairs_Å": {"In–Sn": 3.69}, "lowest_mixture_of_other_formulas": [{"formula": "Au2InSn", "space_group": "P2_1/m", "share_of_atoms": 0.5, "formation_energy_eV_per_atom": -0.214, "structure_is_from": "Alexandria"}, {"formula": "Au", "share_of_atoms": 0.5}], "energy_above_that_mixture_meV_per_atom": 37}, "structure": {"cell": {"a": 5.219, "c": 11.281}, "sites": [["Au", "4e", 0, 0, 0.2478], ["Au", "8g", 0, 0.5, 0.1267], ["In", "2a", 0, 0, 0], ["Sn", "2b", 0, 0, 0.5]], "relaxed_in": "r²SCAN", "before_relaxation": {"source": "a calculated one from the Alexandria database", "space_group": "I4/mmm", "cell": {"a": 5.228, "c": 11.522}, "sites": [["Au", "4e", 0, 0, 0.2475], ["Au", "8g", 0, 0.5, 0.127], ["In", "2a", 0, 0, 0], ["Sn", "2b", 0, 0, 0.5]]}}, "notes_on_the_results": {"notes": ["The relaxed crystal is itself among the listed phases, one from Alexandria.", "No lower state came from starting with parallel spins."]}, "run_times": {"relaxation_and_ground_state": ["The learned potential PET-MAD, first guess at the structure, which DFT may not use (8 atoms): 15 s on 4 vCPUs (AMD EPYC).", "r²SCAN single point, 5 runs (8 atoms): from 8 s (200 k-points, light settings) to 16 s (600 k-points) on 4 vCPUs (AMD EPYC), summing to 56 s.", "r²SCAN relaxation (8 atoms, 245 k-points, 6 steps): 19 s on 4 vCPUs (AMD EPYC).", "r²SCAN relaxation (8 atoms, 600 k-points, 5 steps): 12 s on 16 vCPUs (AMD EPYC).", "r²SCAN single point with band energies (8 atoms, 288 k-points, bands at 153 k-points): 22 s on 4 vCPUs (AMD EPYC).", "r²SCAN single point with density of states (8 atoms, 147 k-points, 1,176-point k-mesh for the density of states): 13 s on 4 vCPUs (AMD EPYC).", "r²SCAN+SOC single point with density of states (8 atoms, 147 k-points, 1,176-point k-mesh for the density of states): 20 s on 16 vCPUs (AMD EPYC).", "Together these used 17 vCPU-minutes."]}}